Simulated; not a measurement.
{"formula": "Ni4CuZn3", "space_group": "R-3m", "property": "plasma frequency and Fermi velocity", "method": {"name": "r²SCAN", "program": "The DFT code and BoltzTraP2 26.3.1", "known_error": "In our tests on 28 metals, its plasma frequencies missed the measured ones by 13% in the median and were mostly too high, most of all in the magnets Fe and FeSn, at 1.7 and 2.6 times the measured."}, "notes": ["BoltzTraP2 interpolated the bands from 663 irreducible k-points. The sums over the Fermi surface are at 300 K, without spin–orbit coupling. The plasma frequency is Drude's, unscreened. All electrons are taken to have one mean free path λ, which isn't calculated. Correlations that make electrons heavier are left out."], "structure": {"cell": {"a": 4.006, "c": 19.636}, "sites": [["Ni", "6c", 0, 0, 0.1253], ["Ni", "6c", 0, 0, 0.3754], ["Cu", "3a", 0, 0, 0], ["Zn", "3b", 0, 0, 0.5], ["Zn", "6c", 0, 0, 0.2518]], "relaxed_in": "r²SCAN", "starting_structure": "a calculated one from the Alexandria database"}, "values": {"plasma_frequency_eV": 5.17, "rms_fermi_velocity_1e5_m_per_s": 4.41, "resistivity_times_mean_free_path_1e-16_ohm_m2": 10.1, "lowest_plasma_frequency_eV": 5.15, "highest_plasma_frequency_eV": 5.19, "resistivity_times_mean_free_path_along_best_axis_1e-16_ohm_m2": 9.98, "resistivity_times_mean_free_path_along_worst_axis_1e-16_ohm_m2": 10.5}, "ground_state": {"method": "r²SCAN", "program": "dft", "energy_above_hull_meV_per_atom": 15, "magnetic_order": "none"}, "notes_on_the_results": {"notes": ["The plasma frequency is 5.15 eV in the ab plane and 5.19 along c, with a root mean square of 5.17. On their own k-mesh, these sums have 0.60 states per eV and atom at the Fermi level.", "The resistivity times λ is 9.98 × 10⁻¹⁶ Ω m² in the ab plane and 10.5 along c, with a harmonic mean of 10.1."]}, "run_times": {"this_property": ["r²SCAN single point with band energies, 2 runs (8 atoms, 500 k-points): 21 s (bands at 98 k-points) and 31 s (bands at 213 k-points) on 4 vCPUs (Intel Xeon).", "r²SCAN single point with band energies, 3 runs (8 atoms, 500 k-points): from 15 s (bands at 320 k-points) to 19 s (bands at 663 k-points) on 16 vCPUs (Intel Xeon), summing to 53 s.", "BoltzTraP2, band interpolation and Boltzmann transport, 3 runs (8 atoms, 5 bands): from 12 s (98 irreducible k-points) to 16 s (663 irreducible k-points) on 4 vCPUs (AMD EPYC), summing to 40 s.", "Together these used 20 vCPU-minutes."]}}